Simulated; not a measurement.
{"formula": "LiTlSe2", "space_group": "I-42d", "property": "band gap", "method": {"name": "HSE06, without phonons or spin–orbit coupling, but for the values that name the coupling", "program": "dft", "known_error": "In our tests on 150 semiconductors to which it gave 1 to 4 eV, HSE06 missed the measured gap by 0.3 eV on average, and was up to about 1 eV too narrow in ionic ones."}, "notes": ["The change that spin–orbit coupling makes to the gap is from HSE06 made self-consistent with it.", "In our tests on 16 gaps under 4 eV, HSE06 with the coupling was 0.2 eV narrower than measured on average, and it can be 1 eV narrower in an ionic crystal."], "values": {"band_gap_eV": 1.67, "gap_type": "direct", "valence_top_at": "Γ", "conduction_bottom_at": "Γ", "least_direct_gap_eV": 1.67, "band_gap_with_spin_orbit_eV": 1.54, "least_direct_gap_with_spin_orbit_eV": 1.54}, "structure": {"cell": {"a": 5.971, "c": 12.015}, "sites": [["Li", "4a", 0, 0, 0], ["Tl", "4b", 0, 0, 0.5], ["Se", "8d", 0.2297, 0.25, 0.125]], "relaxed_in": "r²SCAN+rVV10", "starting_structure": "a calculated one, made by putting other elements into a structure from the Materials Project or the Crystallography Open Database and relaxing it with the learned potential PET-OMat"}, "ground_state": {"method": "r²SCAN+rVV10", "program": "dft", "energy_above_hull_meV_per_atom": 0, "band_gap_eV": 1.18, "band_gap_with_spin_orbit_eV": 1.08, "magnetic_order": "none"}, "run_times": {"this_property": ["HSE06 single point with band energies (8 atoms, 75 k-points, bands at 1 k-point): 36 s on 16 vCPUs (Intel Xeon).", "HSE06 single point (8 atoms, 16 k-points): 8 s on 16 vCPUs (AMD EPYC).", "HSE06+SOC single point (8 atoms, 16 k-points): 33 s on 16 vCPUs (AMD EPYC).", "Together these used 21 vCPU-minutes."]}}